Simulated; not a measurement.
{"formula": "Cd5TeS4", "space_group": "I-4m2", "property": "point defect", "of": {"defect": "S on Cd's site", "site": ["Cd", "4e", 0, 0, 0.1896]}, "method": {"name": "HSE06 supercell at one k-point, with the atoms held where r²SCAN+rVV10 left them after a search in PBEsol, and corrected for its size", "program": "VASP 6.6.1, with our DFT code for the band gap and the permittivities, and pydefect 0.10.1 for the correction"}, "notes": ["Charges from +4 to −2 were calculated, in a supercell of 50 atoms whose images lie 9.5 Å apart. There, at one mean-value k-point, away from Γ, VASP relaxed 31 defect structures with PBEsol, and then, with r²SCAN+rVV10, the best at each charge that the defect held. A relaxation stops, often at its first step in the second functional, once it is predicted to gain under 4 meV more in the first or 8 meV in the second, and that gain is counted. One that runs out of steps may have up to 50 meV left. The size correction (after Kumagai and Oba) uses a static permittivity of 9.4 to 9.6 by axis. Of three sites it is on the one that is lowest at a charge of +4, by 0.08 and 0.17 eV in PBEsol. Its other charges were started only there, and on another site its levels may differ.", "Only the nearest neighbours are listed, so longer bonds may be left out.", "The remaining notes are on the crystal's structure and ground state.", "Without spin–orbit coupling, a narrow gap in r²SCAN+rVV10 of a compound of Sb, Te, Hg or Tl can be too wide as well as too narrow.", "With spin–orbit coupling a gap in r²SCAN+rVV10 is usually too narrow, so it needn't be nearer the real one than the gap without."], "caution": "Some of these results are doubtful; see the notes after them.", "structure": {"cell": {"a": 4.256, "c": 29.538}, "sites": [["Cd", "2a", 0, 0, 0], ["Cd", "4e", 0, 0, 0.1896], ["Cd", "4e", 0, 0, 0.4056], ["Te", "2c", 0, 0.5, 0.25], ["S", "4f", 0, 0.5, 0.0472], ["S", "4f", 0, 0.5, 0.6418]], "relaxed_in": "r²SCAN+rVV10", "starting_structure": "a calculated one from the Materials Project"}, "values": {"host_band_gap_eV": 1.38, "stable_charges": [0, -2], "transition_levels": [{"charges": "0/-2", "above_valence_band_eV": 1.35, "below_conduction_band_eV": 0.03}]}, "ground_state": {"method": "r²SCAN+rVV10", "program": "our DFT code", "energy_above_hull_meV_per_atom": 23, "magnetic_order": "none"}, "notes_on_the_results": {"notes": ["VASP then ran HSE06 on five of the defect's structures and on the perfect cell, with the atoms held. Those are the states that were stable in r²SCAN or might become so, and the hybrid hasn't tested any other charge. The valence-band top is the perfect cell's highest level, moved by r²SCAN's step from its k-point to the true top, and the gap of 1.4 eV is HSE06's by our DFT code. These values leave out spin–orbit coupling, which narrows the ground state's gap by 0.15 eV.", "As the Fermi level rises through the gap, the defect's charge goes from 0 to −2. (0/−2) lies 1.35 eV above the valence-band top and 0.03 eV below the conduction-band bottom. It takes more than one electron at once (negative U), and there the charge −1 lies 0.23 eV higher. No positive state was found to be stable in the gap (though the crossing (+1/0) lies only 0.01 eV inside the valence band).", "Counting from the valence-band top, the study from r²SCAN+rVV10's energies, in the same gap, has (+1/0) at 0.04 eV; (0/−2) at 1.26 eV.", "At a charge of 0, it has 2 Te at 2.43 Å and 1 S at 2.91 Å, where Cd had 2 S at 2.55 Å and 2 Te at 2.78 Å (of which 1 S is now 3.46 Å away), and lies 1.1 Å off the site. At a charge of −2, it has 1 S at 2.09 Å and 1 Cd at 2.50 Å, where Cd had 2 S at 2.55 Å and 2 Te at 2.78 Å (of which 2 Te are now 3.42 to 3.78 Å away and 1 S is now 3.45 Å away), and lies 1.8 Å off the site, and one S atom has moved 1.1 Å away from the defect's site.", "That near the conduction-band bottom, and at so high a charge, (0/−2) may not lie in the gap at all, given the error of the correction for the cell's size.", "The remaining notes are on the crystal's structure and ground state.", "Learned potentials relaxed some other structures of this formula and put them higher, and DFT didn't calculate them, so one may still be lower."], "on_the_method": {"known_error": "This sort of defect wasn't checked systematically, but donors' levels deeper than 0.1 eV were 0.3 eV from measured ones on average, and anion vacancies' 0.5 eV."}}, "run_times": {"this_property": ["Our DFT code, r²SCAN single point, 2 runs (10 atoms): 16 s (49 k-points) and 19 s (144 k-points) on 4 vCPUs.", "Our DFT code, r²SCAN single point with band energies, 2 runs (10 atoms, 100 k-points): 25 s (bands at 16 k-points) and 37 s (bands at 75 k-points) on 4 vCPUs (AMD EPYC).", "Our DFT code, HSE06 single point with band energies (10 atoms, 81 k-points, bands at 1 k-point): 1.8 min on 16 vCPUs (Intel Xeon).", "Our DFT code, r²SCAN single point with band energies (10 atoms, 81 k-points, bands at 4 k-points): 7 s on 4 vCPUs (AMD EPYC 9R45).", "Our DFT code, r²SCAN DFPT Γ-point phonons, permittivity and Born charges with their ground state (10 atoms, 100 k-points, 675-point k-mesh for the density and further k-points of its own for the field's response): 9 s on one H100 GPU.", "pydefect, finite-size charge corrections, 34 runs: 2 to 4 s each on 4 vCPUs, summing to 75 s.", "Its runs, timed or not, include those on the perfect crystal, and the semilocal search for the defect's structures."]}}